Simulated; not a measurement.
{"title": "Diffusion of Li through Ta₅N₆, as an interstitial", "series": ["Guests in Ta₅N₆, between the sites", "Li in conducting nitrides, between the sites"], "method": "Plane-wave PAW DFT in our DFT code, in a neutral periodic cell of the ideal crystal, of fixed size, at 0 K, with no zero-point energy or spin–orbit coupling. The learned potentials PET-MAD-S 1.6 and PET-OMat-S 1.0 proposed starting structures, and give none of the values. r²SCAN relaxed them with quicker settings: a 2×2×1 k-mesh, a smearing of 0.2 eV, coarser grids, larger cores for a host's late metals, and plane waves that fade out around 390 eV. r²SCAN's energies are single points at those structures, on a 7×7×3 mesh (interpolated from a coarser one) with that cutoff at 510 eV and a search for lower electronic and magnetic states, and are extrapolated from a smearing of 0.1 eV to none. PBEsol, RPBE and optB86b-vdW gave single points on the coarse mesh, with spin only where r²SCAN has moments and with those structures stretched to each one's own lattice, and take r²SCAN's correction for the mesh. Tantalum has 13 valence electrons.", "search": "As the barrier was high, each potential led a search of its own. In the one that is kept, the potential found 30 forms and tried 123 paths between them. Over both, r²SCAN made 39 relaxations, screened the saddles that could matter by single points, and made 14 climbing-image elastic bands, from bent starts. No saddle's vibrations were calculated. The search lets the guest push out a host atom that stays near, but adds no other defect to the ideal crystal. This is diffusion through the perfect lattice, while in a real film grain boundaries are often much faster.", "definitions": "The migration barrier is the highest saddle of the lowest path found on which the guest can travel without end, over the defect's lowest form. The highest saddle over the guest's own element is the solution energy plus the barrier. The guest comes from body-centred cubic Li. A relaxation volume is by how much the defect would swell the crystal at a fixed shape (which the bulk modulus also assumes), and directions are on the conventional cell's three axes.", "known_errors": "Interstitials' barriers in compounds haven't been checked against measurements. In tests, a final mesh 1.6 times as dense moved 9 barriers by 0.01 eV on average (0.4% of their size, and 0.03 eV at most), and 21 vacancies' formation energies by 0.03 eV on average (1.4% of their size, and 0.13 eV at most). Cells of twice the size moved 14 barriers by 0.09 eV on average (3.0% of their size, and 0.39 eV at most), and 12 vacancies' formation energies by 0.07 eV on average (2.3% of their size, and 0.29 eV at most). VASP in our DFT code's place moved 7 barriers by 0.01 eV on average (0.3% of their size, and 0.02 eV at most), and 4 vacancies' formation energies by 0.01 eV on average (0.3% of their size, and 0.02 eV at most). The search can miss a lower path or form. Of 53 routes that a test searched again, twice as hard and with other potentials, 4 ended with a saddle or a resting form over 0.1 eV lower, and 2 with one that much higher, by up to 23% of the barrier. ", "host": {"name": "Ta₅N₆", "structure": "Nb₅N₆ type, with ordered metal vacancies", "space_group": "P6_3/mcm (193)", "r²SCAN lattice constants, Å": [5.186, 5.186, 10.42], "r²SCAN bulk modulus, GPa": 306, "supercell": "176 sites, at least 10.37 Å from their images", "formation energy, eV per atom": {"r²SCAN": -1.3, "PBEsol": -1.31, "RPBE": -0.93, "optB86b-vdW": -1.3}, "r²SCAN mean Bader charges, e": {"Ta": 2.05, "N": -1.71}}, "values": {"migration barrier, eV": {"r²SCAN": 3.84, "PBEsol": 4.08, "RPBE": 3.62, "optB86b-vdW": 3.87}, "solution energy, eV": {"r²SCAN": -1.02, "PBEsol": -1.1, "RPBE": -0.77, "optB86b-vdW": -1.13}, "highest saddle over the guest's own element, eV": {"r²SCAN": 2.82, "PBEsol": 2.98, "RPBE": 2.84, "optB86b-vdW": 2.73}, "directions": "That barrier is for travel within the (0 0 1) plane or any equivalent.", "migration barrier in all three dimensions (an upper bound), eV": {"r²SCAN": 8.13, "PBEsol": 8.27, "RPBE": 7.72, "optB86b-vdW": 8.19}, "agreement": "r²SCAN, PBEsol, RPBE and optB86b-vdW put the migration barrier from 3.62 to 4.08 eV, a spread of 12% of r²SCAN's value."}, "rates": {"about": "Each is log₁₀ of a rate in s⁻¹, as ν exp(−E/kT) with that functional's energy. ν is 3.3 THz, the frequency in a sine-shaped well of the limiting hop's r²SCAN height, length and mass. That leaves out the entropy and the number of equivalent hops, which can add two or more decades, and an error of 0.1 eV is 0.75 decades at 400 °C.", "one interstitial's passages over the highest saddle": {"100 °C": {"r²SCAN": -39.3, "PBEsol": -42.6, "RPBE": -36.3, "optB86b-vdW": -39.7}, "400 °C": {"r²SCAN": -16.2, "PBEsol": -18.1, "RPBE": -14.6, "optB86b-vdW": -16.4}, "800 °C": {"r²SCAN": -5.5, "PBEsol": -6.7, "RPBE": -4.5, "optB86b-vdW": -5.6}}}, "the lowest form, in r²SCAN": {"form": "The guest lies off the sites, 2.18 Å from the nearest.", "guest's nearest atoms' distances, Å": {"N": [2.15, 2.15, 2.15, 2.15, 2.16, 2.16]}, "guest's Bader charge, e": 0.89, "guest's Bader volume, Å³": 2.7, "guest's moment, μB": 0.0, "relaxation volume, Å³": 1.6, "atoms around the guest (x y z from it, Å)": "N -0.87 -1.52 -1.25; N 0.88 1.52 1.25; N -0.88 1.52 -1.25; N -1.76 0.00 1.25; N 0.88 -1.52 1.25; N 1.76 0.00 -1.25; Ta 0.00 3.05 0.00; Ta -2.64 -1.52 0.00; Ta 2.64 1.52 0.00; Ta 0.00 -3.05 0.00; Ta 2.66 -1.53 0.00; Ta -2.66 1.54 0.00; Ta -1.68 0.00 -2.62; Ta 0.85 -1.45 -2.62; Ta -0.85 1.45 2.62; Ta 1.68 0.00 2.62; Ta 0.85 1.46 -2.62; Ta -0.84 -1.46 2.62"}, "the highest saddle, in r²SCAN": {"on a hop in which": "an atom of Ta moves 2.58 Å", "guest's nearest atoms' distances, Å": {"N": [2.1, 2.12, 2.18, 2.18, 2.24, 2.25]}, "guest's Bader charge, e": 0.89, "guest's Bader volume, Å³": 2.8, "guest's moment, μB": 0.0, "relaxation volume, Å³": 6.9, "atoms around the guest (x y z from it, Å)": "N -0.89 1.36 -1.32; N 0.90 1.39 1.32; N -1.76 -0.12 1.27; N 1.79 -0.11 -1.24; N -0.88 -1.63 -1.25; N 0.89 -1.64 1.26; Ta 2.50 1.43 0.08; Ta -2.49 1.49 -0.02; Ta -0.05 -3.04 0.01; Ta 0.84 1.34 -2.61; Ta -0.83 1.37 2.62; Ta -1.68 -0.13 -2.65; Ta 1.69 -0.13 2.65; Ta 0.87 -1.57 -2.62; Ta -0.85 -1.57 2.63; Ta -2.82 -1.53 0.09; Ta 2.86 -1.60 -0.04"}, "path": {"about": "Energies here are r²SCAN's with the quicker settings, over form A, which is the lowest with the final ones. These hops can be repeated without end in this periodic cell, if perhaps not in an endless crystal, and each round advances the guest by 7.78 Å along [0 1 0] on average.", "forms": {"A": {"energy, eV": 0.0, "form": "The guest lies off the sites, 2.18 Å from the nearest."}, "B": {"energy, eV": 1.2, "form": "The guest lies off the sites, 2.15 Å from the nearest. Empty or shared site: Ta (6.0 Å from the guest). An atom of Ta (5.1 Å from the guest) lies off the sites, 2.08 Å from an atom of N."}, "C": {"energy, eV": 2.01, "form": "The guest lies off the sites, 2.04 Å from the nearest. Empty or shared sites: Ta (2.8 Å from the guest), Ta (5.8 Å from the guest). An atom of Ta (4.8 Å from the guest) lies off the sites, 1.97 Å from an atom of N. An atom of Ta (4.9 Å from the guest) lies off the sites, 1.93 Å from an atom of N."}, "D": {"energy, eV": 1.84, "form": "The guest is on a site of Ta, 0.05 Å from its centre. Empty or shared site: Ta (3.0 Å from the guest). An atom of Ta (2.9 Å from the guest) lies off the sites, 1.99 Å from an atom of N. An atom of Ta (2.9 Å from the guest) lies off the sites, 1.99 Å from an atom of N."}}, "hops": [{"from": "B", "to": "C", "in which": "an atom of Ta moves 2.58 Å", "top, eV": 4.0}, {"from": "C", "to": "D", "in which": "the guest moves 2.79 Å", "top, eV": 3.0}, {"from": "D", "to": "D", "in which": "the guest moves 3.09 Å", "top, eV": 3.2}, {"from": "D", "to": "C", "in which": "the guest moves 2.79 Å", "top, eV": 3.0}, {"from": "C", "to": "B", "in which": "an atom of Ta moves 2.58 Å", "top, eV": 4.0}]}, "notes_on_the_results": {"doubts": ["In r²SCAN this ideal crystal would gain by forming vacancies at any chemical potentials, so a real one probably differs from it, and nothing is given for an equilibrium."]}, "run_times": ["r²SCAN relaxation of the perfect supercell, in our DFT code (176 atoms): 78 s on 16 vCPUs (AMD EPYC).", "r²SCAN single points at the full cutoff, on the fine mesh with a search for lower electronic states, and on the coarse mesh, in our DFT code, 4 runs (176 to 177 atoms): 936 to 1,499 s each on 32 vCPUs (AMD EPYC, Intel Xeon).", "single points in PBEsol, RPBE, optB86b-vdW, in our DFT code, 2 runs (176 to 177 atoms): 136 to 1,853 s each on 8 vCPUs (AMD EPYC, Intel Xeon).", "relaxations of a reference crystal or molecule in each functional, in our DFT code, 8 runs (1 to 22 atoms): 4 to 45 s each on 8 vCPUs (AMD EPYC).", "a search for forms and paths with the learned potential PET-MAD-S 1.6, which only proposes structures (177 atoms): 4,446 s on 8 vCPUs (AMD EPYC).", "a stretch of the search for the lowest path, which is many r²SCAN relaxations and elastic bands, in our DFT code, 6 runs (177 atoms): 372 to 3,144 s each on 16 vCPUs (AMD EPYC, Intel Xeon).", "a search for forms and paths with the learned potential PET-OMat-S 1.0, which only proposes structures (177 atoms): 2,482 s on 8 vCPUs (Intel Xeon)."]}